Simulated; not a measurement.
{"formula": "Ca3Pa2MgAs6", "space_group": "C2/m", "property": "relaxed structure and formation energy", "method": {"name": "r²SCAN+rVV10", "program": "dft", "known_error": "On compounds of Pa to Cm in our tests, with or without rVV10, it missed over 50 measured formation enthalpies by 0.07 to 0.08 eV per atom and 147 volumes by 2.2% on average. Its competing phases and elements may have used any of our builds. Put on one zero, their energies agreed within 0.13 meV per atom in nine of ten, but about one magnetic run in fifty ended in another state."}, "notes": ["A learned potential took the relaxation's first steps, and DFT finished it. No distortion of lower symmetry was looked for, except any that an order of spins or orbitals brings, so the crystal may be unstable against one.", "The values with spin–orbit coupling rest on a further run, with no atom moved. All the others leave it out. With Pa to Cm we haven't tested the coupling's effect on the formation energy against measurement, and it can differ much between functionals and between programs.", "The hull is built from a list of measured and predicted phases of these elements, in the same method. Most of those were relaxed by a learned potential and then loosely by DFT, which in a few left the potential's cell as it was.", "In our tests the cohesive energies of Th to Cm missed by up to 1 eV per atom.", "A label such as Ca1 counts that element's sites, in the structure's order.", "Our list of phases has no other structure of this formula, so none was compared.", "Few compounds of Pa have been made, so a missing competing phase is likelier than usual.", "Protactinium has no stable isotope, so this crystal is radioactive.", "The gap in r²SCAN+rVV10 is typically 20 to 30% too narrow, by our tests."], "values": {"formation_energy_eV_per_atom": -1.283, "energy_above_hull_meV_per_atom": 34, "cohesive_energy_eV_per_atom": 4.66, "band_gap_eV": 1.14, "gap_is_direct": false, "least_direct_gap_eV": 1.23, "density_g_per_cm3": 5.84, "volume_Å3_per_atom": 25.03, "magnetic_order": "none", "formation_energy_with_spin_orbit_eV_per_atom": -1.297, "band_gap_with_spin_orbit_eV": 1.09, "least_direct_gap_with_spin_orbit_eV": 1.2, "dimensions_of_bonding": 3, "is_polar": false, "nearest_neighbours_Å": {"Pa–As": 2.83, "Mg–As": 2.89, "Ca–As": 2.96}, "neighbours": {"Ca1": "6 As (2 at 2.96 and 4 at 3.02 Å) [CaAs₆ octahedron, angles 86 to 94°]", "Ca2": "6 As (2 at 2.99, 2 at 3.00 and 2 at 3.02 Å) [CaAs₆ octahedron, angles 86 to 95°]", "Pa": "6 As (4 at 2.83 and 2 at 2.84 Å) [PaAs₆ octahedron]", "Mg": "6 As at 2.89 Å [MgAs₆ octahedron, angles 87 to 93°]", "As1": "2 Pa at 2.84 Å, 1 Mg at 2.89 Å and 3 Ca (1 at 2.96 and 2 at 3.00 Å)", "As2": "2 Pa at 2.83 Å, 1 Mg at 2.89 Å and 3 Ca (1 at 2.99 and 2 at 3.02 Å)"}, "lowest_mixture_of_other_formulas": [{"formula": "Ca2PaAs3", "space_group": "Fddd", "share_of_atoms": 0.625, "formation_energy_eV_per_atom": -1.43, "structure_is_from": "Alexandria"}, {"formula": "CaMg2As2", "space_group": "P-3m1", "share_of_atoms": 0.208, "formation_energy_eV_per_atom": -1.136, "structure_is_from": "the Materials Project"}, {"formula": "PaAs2", "space_group": "P4/nmm", "share_of_atoms": 0.094, "formation_energy_eV_per_atom": -1.073, "structure_is_from": "the Materials Project"}, {"formula": "Pa3As4", "space_group": "I-43d", "share_of_atoms": 0.073, "formation_energy_eV_per_atom": -1.184, "structure_is_from": "the Materials Project"}], "energy_above_that_mixture_meV_per_atom": 34}, "structure": {"cell": {"a": 7.15, "b": 12.374, "c": 7.193, "beta": 109.29}, "sites": [["Ca", "2a", 0, 0, 0], ["Ca", "4g", 0, 0.3358, 0], ["Pa", "4h", 0, 0.1672, 0.5], ["Mg", "2d", 0, 0.5, 0.5], ["As", "4i", 0.2374, 0, 0.7318], ["As", "8j", 0.2469, 0.3302, 0.731]], "relaxed_in": "r²SCAN+rVV10", "before_relaxation": {"source": "a calculated one from the Alexandria database", "space_group": "C2/m", "cell": {"a": 7.203, "b": 12.465, "c": 7.246, "beta": 109.28}, "sites": [["Ca", "2a", 0, 0, 0], ["Ca", "4g", 0, 0.3358, 0], ["Pa", "4h", 0, 0.1672, 0.5], ["Mg", "2d", 0, 0.5, 0.5], ["As", "4i", 0.2365, 0, 0.7312], ["As", "8j", 0.2468, 0.3299, 0.7299]]}}, "notes_on_the_results": {"notes": ["Through its 6 As, each Ca shares edges with 6 Ca, 4 Pa and 2 Mg, and corners with 4 Pa and 2 Mg. Through its 6 As, Pa shares edges with 6 Ca, 3 Pa and 3 Mg, and corners with 6 Ca. Through its 6 As, Mg shares edges with 6 Ca and 6 Pa, and corners with 6 Ca.", "The formation energy is relative to fcc Ca, tetragonal Pa, hcp Mg and grey As.", "No moments survive from a start with parallel spins.", "The band gap is indirect, from Γ to the zone-boundary point k = (0, 1, 0). The least direct gap lies at the zone-boundary point k = (0, 1, 0). Here k is in the reciprocal axes of the conventional cell."]}, "run_times": {"relaxation_and_ground_state": ["The learned potential PET-MAD, first guess at the structure, which DFT may not use (12 atoms): 13 s on 4 vCPUs (AMD EPYC).", "r²SCAN+rVV10 single point, 2 runs (12 atoms): 24 s (3×3×3 k-mesh) and 26 s (32 k-points, spin-polarised) on 4 vCPUs (Intel Xeon).", "r²SCAN+rVV10 single point (12 atoms, 135 k-points): 7 s on 16 vCPUs (AMD EPYC).", "r²SCAN+rVV10 relaxation (12 atoms, 32 k-points, 4 steps): 13 s on 16 vCPUs (Intel Xeon).", "r²SCAN+rVV10 single point with band energies (12 atoms, 32 k-points, bands at 79 k-points): 15 s on 16 vCPUs (Intel Xeon).", "r²SCAN+rVV10 single point with band energies (12 atoms, 32 k-points, bands at 10 k-points): 46 s on 4 vCPUs (Intel Xeon).", "r²SCAN+rVV10+SOC single point with band energies (12 atoms, 3×3×3 k-mesh, bands at 10 k-points): 18 s on 16 vCPUs (Intel Xeon).", "Together these used 21 vCPU-minutes."]}}